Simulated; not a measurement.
{"formula": "Ti4NbCo", "space_group": "C2/m", "property": "magnetic ground state among collinear orders", "method": {"name": "r²SCAN", "program": "dft", "known_error": "On metals of V to Ni other than oxides and halides in our tests, it told rightly whether a magnet has a net moment or is an antiferromagnet in 82 of 96, made strong magnets' net moments 14% too large on average, and gave moments to 13 of 22 that have no magnetic order. Its competing phases and elements may have used any of our builds. Put on one zero, their energies agreed within 0.13 meV per atom in nine of ten, but about one magnetic run in fifty ended in another state."}, "notes": ["The moments are spins alone, and a site's is that within a sphere whose radius is about 0.4 of its atom's shortest bond.", "A label such as Ti1 counts that element's sites, in the structure's order.", "The polarisation is averaged over about 0.1 eV.", "Moments that are too large can reverse the polarisation's sign, as they do in iron.", "r²SCAN puts the magnetic metals Cr, Fe and Co too low in energy beside many of their compounds, so one that has been made can seem unstable, most of all where that element is among its competing phases.", "In our tests r²SCAN made most magnetic metals' net moments too large, a few by over half. A weak moment can be several times too large, and even a large one may not be real."], "caution": "Some of these results are doubtful; see the notes after them.", "structure": {"cell": {"a": 9.483, "b": 4.365, "c": 5.623, "beta": 124.59}, "sites": [["Ti", "4i", 0.3098, 0, 0.6722], ["Ti", "4i", 0.3482, 0, 0.1943], ["Nb", "2a", 0, 0, 0], ["Co", "2c", 0, 0, 0.5]], "relaxed_in": "r²SCAN", "starting_structure": "a calculated one from the Alexandria database"}, "values": {"magnetic_order": "ferromagnetic", "kind_of_order_is_decided_in_this_method": false, "net_moment_μB_per_formula_unit": 0.37, "magnetisation_T": 0.044, "site_moments_μB": {"Ti1": -0.23, "Ti2": -0.1, "Nb": 0.12, "Co": 1.34}, "spin_polarisation_at_fermi_level_percent": 5, "list_of_orders": [{"order": "parallel spins", "energy_meV_per_magnetic_atom": 0}, {"order": "spins opposed in half of the Co–Co pairs at 4.37 Å, 1/4 at 5.22 Å, 1/4 at 5.35 Å and none at 5.62 Å", "energy_meV_per_magnetic_atom": 3.5}, {"order": "spins opposed in all of the Co–Co pairs at 4.37 Å, half at 5.22 Å, half at 5.35 Å and none at 5.62 Å", "energy_meV_per_magnetic_atom": 15.5}, {"order": "spins opposed in none of the Co–Co pairs at 4.37 Å, all at 5.22 Å, all at 5.35 Å and none at 5.62 Å", "energy_meV_per_magnetic_atom": 23}]}, "ground_state": {"method": "r²SCAN", "program": "dft", "energy_above_hull_meV_per_atom": 92}, "notes_on_the_results": {"notes": ["By their coarse meshes of k-points, the list's energies can be several meV off.", "The magnetic order is undecided, since the lowest states are too close to rank with confidence. One of them has opposed spins and no net moment, and the values are for another.", "This is the lowest state found from eight collinear starts. The list's distances and energies, per Co, are from rougher runs with fewer k-points, on the structure relaxed from parallel spins. With the two compared states relaxed and with the full k-points, the best other state lies 1.4 meV per Co higher. The best other state turns over less often than the simplest orders do, as with two layers up and two down, or unevenly, as with one spin in four. Against parallel spins, the lowest of the simplest lies at +12.9 meV per Co with the full k-points. The list leaves out further states, from +48 up."]}}